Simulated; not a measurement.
{"material": "monolayer WS₂ on TiTe₂", "family": "contacts to monolayer semiconductors", "design": {"channel": "WS2", "contact": "TiTe2", "face": null}, "system": "monolayer WS₂ on TiTe₂", "channel": "WS₂", "contact": "TiTe₂", "contact_structure": "1T", "contact_face": "(0001)", "method": "One unstrained sheet on a slab of the contact, relaxed in r²SCAN+rVV10 by our DFT code, with 0.1 eV of Gaussian smearing, from a structure that the learned potential PET-MAD had chosen and relaxed. The free sheet's HSE06 band edges, with spin–orbit shifts from r²SCAN in VASP, are placed by the electrostatic potential at the sheet's innermost atoms. The values are the cells' weighted mean.", "check_against_measurements": {"summary": "Against published spectra of 18 monolayers on clean conductors (such as those of Bruix et al.), hole barriers were 0.20 eV off (root mean square, and 0.64 at worst), and the change from one channel to another 0.13 eV off, while three monolayer transistors' electron barriers (Xing et al. and Liu et al.) were 0.16 to 0.63 eV under the calculated ones. The change from one contact to another is much less sure: in those spectra it was 0.23 eV off, no better than predicting no change (0.20), and in devices, mostly of thicker flakes that were calculated as one sheet, it was 0.34 eV off against 0.42, a gain that rests on one laboratory's series, with only 5 of 14 large calculated changes measured at half their size or more. One more measured contact gave no result, as its relaxation didn't settle. A later comparison, with one spectrum each of MoSSe, WSSe, PtTe₂, phosphorene, arsenene and PbI₂ (such as that of Sakano et al.), was worse: their hole barriers were 0.38 eV off (0.73 for phosphorene), and a change of channel 0.41 eV, against 0.73 for predicting none. Beyond those, only the dichalcogenides of Mo and W, PtSe₂, InSe and GaSe were compared. The other properties, the metallic compounds and most of the other contacts weren't.", "properties": {"electron barrier": {"bar": "missed, with an error of 0.23 eV in a change of contact in spectra, against 0.20 for predicting no change, though it met the bar in devices and, over all the spectra, for a change of channel", "least_change_taken_as_resolved": "0.45 eV"}, "hole barrier": {"bar": "missed, with an error of 0.23 eV in a change of contact in spectra, against 0.20 for predicting no change, though it met the bar in devices and, over all the spectra, for a change of channel", "least_change_taken_as_resolved": "0.45 eV"}}, "failed": {"a barrier's change between two contacts, against spectra": "an error in a change of 0.23 eV, against a bar of 0.40 and 0.20 for predicting no change, though it beat that against devices"}}, "limits": "This is an ideal, clean and static contact to an undoped sheet, unlike a metal that is evaporated straight onto one. The free sheet's edges are moved rigidly, which leaves out the contact's screening of the gap and the mixing of their states. Barriers read from transistors can be far lower. Only pure Fe, Co and Ni have spin, and no charge density wave is looked for, though a contact's free top layer can relax into one. The sheet can shift one thin slab's work function by up to about 0.3 eV.", "definitions": "The electron barrier is the sheet's conduction edge less the Fermi level, and the hole barrier the Fermi level less its valence edge. The spacing is between the two facing planes of atoms. The work of separation parts the two without letting either relax.", "free_sheet": {"structure": "2H", "lattice_A": [3.17, 3.17], "ionisation_energy_eV": 5.89, "electron_affinity_eV": 3.823}, "values": {"electron_barrier_eV": 1.158, "hole_barrier_eV": 0.909, "work_function_of_slab_underside_eV": 5.027, "vacuum_level_change_on_adding_sheet_eV": -0.036, "rigid_work_of_separation_J_per_m2": 0.272, "spacing_between_outer_planes_A": 3.564}, "cells": [{"contact_thickness": "2 layers", "contact_strains": [0.0067, 0.0067], "area_A2": 113.1, "weight": 0.83, "values": {"electron_barrier_eV": 1.179, "hole_barrier_eV": 0.887, "work_function_of_slab_underside_eV": 5.053, "vacuum_level_change_on_adding_sheet_eV": -0.04, "rigid_work_of_separation_J_per_m2": 0.27, "spacing_between_outer_planes_A": 3.562}, "largest_force_eV_per_A": 0.028, "structure_from_learned_potential": {"cell_A": [[-3.17, 10.98, 0.0], [-7.924, -8.235, 0.0], [0.0, 0.0, 30.76]], "symbols": ["W", "S", "S", "W", "S", "S", "W", "S", "S", "W", "S", "S", "W", "S", "S", "W", "S", "S", "W", "S", "S", "W", "S", "S", "W", "S", "S", "W", "S", "S", "W", "S", "S", "W", "S", "S", "W", "S", "S", "Te", "Te", "Te", "Te", "Te", "Te", "Te", "Te", "Te", "Ti", "Ti", "Ti", "Ti", "Ti", "Ti", "Ti", "Ti", "Ti", "Te", "Te", "Te", "Te", "Te", "Te", "Te", "Te", "Te", "Te", "Te", "Te", "Te", "Te", "Te", "Te", "Te", "Te", "Ti", "Ti", "Ti", "Ti", "Ti", "Ti", "Ti", "Ti", "Ti", "Te", "Te", "Te", "Te", "Te", "Te", "Te", "Te", "Te"], "positions_A": [[-16.142, -4.086, 22.188], [-16.14, -2.258, 23.76], [-16.143, -2.248, 20.643], [-17.73, -1.343, 22.205], [-17.734, 0.495, 23.759], [-17.731, 0.48, 20.643], [-19.319, 1.402, 22.188], [-19.318, 3.238, 23.74], [-19.314, 3.225, 20.617], [-14.559, -1.336, 22.194], [-14.557, 0.496, 23.751], [-14.571, 0.492, 20.631], [-16.149, 1.406, 22.193], [-16.147, 3.242, 23.743], [-16.151, 3.228, 20.618], [-17.733, 4.149, 22.177], [-17.725, 5.978, 23.742], [-17.729, 5.984, 20.617], [-12.976, 1.406, 22.177], [-12.978, 3.234, 23.739], [-12.972, 3.236, 20.615], [-14.562, 4.148, 22.175], [-14.563, 5.977, 23.739], [-14.555, 5.978, 20.612], [-16.144, 6.895, 22.176], [-16.139, 8.724, 23.743], [-16.15, 8.731, 20.62], [-9.807, 1.403, 22.173], [-9.805, 3.229, 23.743], [-9.795, 3.239, 20.618], [-11.388, 4.146, 22.183], [-11.397, 5.973, 23.754], [-11.377, 5.977, 20.635], [-12.976, 6.89, 22.184], [-12.981, 8.724, 23.744], [-12.972, 8.715, 20.62], [-14.561, 9.64, 22.176], [-14.56, 11.471, 23.736], [-14.563, 11.47, 20.609], [-2.11, 7.334, 17.091], [-4.756, 4.573, 17.099], [-1.068, 3.678, 17.092], [-7.396, 1.83, 17.099], [-3.687, 0.917, 17.099], [-0.007, -0.001, 17.092], [-6.324, -1.816, 17.079], [-5.795, 8.226, 17.088], [-8.463, 5.479, 17.081], [-2.65, 5.186, 15.398], [-5.28, 2.425, 15.405], [-1.582, 1.525, 15.399], [-7.92, -0.31, 15.394], [-4.208, -1.23, 15.397], [-3.695, 8.836, 15.387], [-6.872, -3.968, 15.401], [-6.343, 6.081, 15.399], [-8.986, 3.335, 15.395], [-8.453, -2.439, 13.691], [-3.171, 3.051, 13.694], [-7.395, -6.098, 13.692], [-5.802, 0.304, 13.692], [-2.108, -0.605, 13.686], [-9.504, 1.217, 13.682], [-4.752, -3.358, 13.694], [-4.229, 6.706, 13.686], [-6.865, 3.957, 13.693], [-2.113, 7.32, 10.407], [-4.754, 4.575, 10.407], [-1.056, 3.66, 10.407], [-7.396, 1.83, 10.407], [-3.698, 0.915, 10.407], [0.0, 0.0, 10.407], [-6.339, -1.83, 10.407], [-5.811, 8.235, 10.407], [-8.452, 5.49, 10.407], [-2.641, 5.185, 8.706], [-5.283, 2.44, 8.706], [-1.585, 1.525, 8.706], [-7.924, -0.305, 8.706], [-4.226, -1.22, 8.706], [-3.698, 8.845, 8.706], [-6.867, -3.965, 8.706], [-6.339, 6.1, 8.706], [-8.98, 3.355, 8.706], [-8.452, -2.44, 7.0], [-3.17, 3.05, 7.0], [-7.396, -6.1, 7.0], [-5.811, 0.305, 7.0], [-2.113, -0.61, 7.0], [-9.509, 1.22, 7.0], [-4.754, -3.355, 7.0], [-4.226, 6.71, 7.0], [-6.867, 3.965, 7.0]]}, "structure_after_dft": {"cell_A": [[-3.17, 10.98, 0.0], [-7.924, -8.235, 0.0], [0.0, 0.0, 30.76]], "symbols": ["W", "S", "S", "W", "S", "S", "W", "S", "S", "W", "S", "S", "W", "S", "S", "W", "S", "S", "W", "S", "S", "W", "S", "S", "W", "S", "S", "W", "S", "S", "W", "S", "S", "W", "S", "S", "W", "S", "S", "Te", "Te", "Te", "Te", "Te", "Te", "Te", "Te", "Te", "Ti", "Ti", "Ti", "Ti", "Ti", "Ti", "Ti", "Ti", "Ti", "Te", "Te", "Te", "Te", "Te", "Te", "Te", "Te", "Te", "Te", "Te", "Te", "Te", "Te", "Te", "Te", "Te", "Te", "Ti", "Ti", "Ti", "Ti", "Ti", "Ti", "Ti", "Ti", "Ti", "Te", "Te", "Te", "Te", "Te", "Te", "Te", "Te", "Te"], "positions_A": [[-16.14, -4.082, 22.187], [-16.137, -2.258, 23.761], [-16.143, -2.244, 20.642], [-17.728, -1.342, 22.206], [-17.734, 0.495, 23.762], [-17.732, 0.48, 20.643], [-19.316, 1.403, 22.188], [-19.316, 3.24, 23.74], [-19.315, 3.227, 20.613], [-14.557, -1.335, 22.194], [-14.556, 0.497, 23.752], [-14.572, 0.493, 20.63], [-16.149, 1.407, 22.194], [-16.147, 3.244, 23.742], [-16.153, 3.228, 20.615], [-17.732, 4.152, 22.174], [-17.722, 5.98, 23.739], [-17.73, 5.987, 20.611], [-12.976, 1.406, 22.177], [-12.978, 3.234, 23.738], [-12.972, 3.234, 20.61], [-14.561, 4.149, 22.172], [-14.562, 5.976, 23.736], [-14.555, 5.979, 20.606], [-16.141, 6.897, 22.172], [-16.136, 8.723, 23.742], [-16.149, 8.734, 20.615], [-9.805, 1.405, 22.173], [-9.803, 3.23, 23.743], [-9.797, 3.241, 20.617], [-11.388, 4.146, 22.182], [-11.396, 5.971, 23.754], [-11.376, 5.978, 20.632], [-12.973, 6.89, 22.181], [-12.98, 8.722, 23.744], [-12.97, 8.717, 20.618], [-14.558, 9.64, 22.175], [-14.558, 11.47, 23.736], [-14.562, 11.471, 20.608], [-2.115, 7.328, 17.059], [-4.757, 4.569, 17.066], [-1.068, 3.668, 17.055], [-7.397, 1.826, 17.063], [-3.689, 0.917, 17.066], [-0.005, -0.006, 17.06], [-6.332, -1.822, 17.047], [-5.798, 8.227, 17.054], [-8.459, 5.476, 17.047], [-2.647, 5.183, 15.365], [-5.284, 2.431, 15.37], [-1.586, 1.52, 15.365], [-7.926, -0.309, 15.362], [-4.219, -1.226, 15.366], [-3.697, 8.838, 15.355], [-6.871, -3.97, 15.368], [-6.34, 6.088, 15.367], [-8.986, 3.341, 15.361], [-8.454, -2.44, 13.682], [-3.172, 3.051, 13.684], [-7.396, -6.099, 13.681], [-5.807, 0.305, 13.683], [-2.112, -0.607, 13.677], [-9.507, 1.218, 13.673], [-4.754, -3.356, 13.685], [-4.229, 6.708, 13.678], [-6.866, 3.96, 13.683], [-2.113, 7.32, 10.418], [-4.754, 4.575, 10.418], [-1.056, 3.66, 10.418], [-7.396, 1.83, 10.418], [-3.698, 0.915, 10.418], [0.0, 0.0, 10.418], [-6.339, -1.83, 10.418], [-5.811, 8.235, 10.418], [-8.452, 5.49, 10.418], [-2.641, 5.185, 8.739], [-5.283, 2.44, 8.739], [-1.585, 1.525, 8.739], [-7.924, -0.305, 8.739], [-4.226, -1.22, 8.739], [-3.698, 8.845, 8.739], [-6.867, -3.965, 8.739], [-6.339, 6.1, 8.739], [-8.98, 3.355, 8.739], [-8.452, -2.44, 7.039], [-3.17, 3.05, 7.039], [-7.396, -6.1, 7.039], [-5.811, 0.305, 7.039], [-2.113, -0.61, 7.039], [-9.509, 1.22, 7.039], [-4.754, -3.355, 7.039], [-4.226, 6.71, 7.039], [-6.867, 3.965, 7.039]]}}, {"contact_thickness": "2 layers", "contact_strains": [-0.0328, -0.0328], "area_A2": 34.8, "weight": 0.17, "values": {"electron_barrier_eV": 1.053, "hole_barrier_eV": 1.014, "work_function_of_slab_underside_eV": 4.903, "vacuum_level_change_on_adding_sheet_eV": -0.016, "rigid_work_of_separation_J_per_m2": 0.282, "spacing_between_outer_planes_A": 3.573}, "largest_force_eV_per_A": 0.009, "structure_from_learned_potential": {"cell_A": [[6.339, 0.0, 0.0], [-3.17, 5.49, 0.0], [0.0, 0.0, 31.216]], "symbols": ["W", "S", "S", "W", "S", "S", "W", "S", "S", "W", "S", "S", "Te", "Te", "Te", "Ti", "Ti", "Ti", "Te", "Te", "Te", "Te", "Te", "Te", "Ti", "Ti", "Ti", "Te", "Te", "Te"], "positions_A": [[5.335, 0.182, 22.654], [5.334, 2.011, 24.216], [5.335, 2.009, 21.088], [3.749, 2.923, 22.654], [3.749, 4.755, 24.216], [3.754, 4.75, 21.097], [8.504, 0.181, 22.655], [8.502, 2.012, 24.216], [8.499, 2.012, 21.095], [6.916, 2.927, 22.654], [6.919, 4.757, 24.216], [6.923, 4.76, 21.093], [0.004, 0.014, 17.522], [3.187, 1.834, 17.524], [0.009, 3.665, 17.525], [1.073, 1.833, 15.76], [-2.099, 3.664, 15.761], [1.07, 5.491, 15.753], [5.294, 1.839, 13.988], [2.124, 3.665, 13.987], [2.122, 0.007, 13.987], [0.0, 0.0, 10.537], [3.17, 1.83, 10.537], [0.0, 3.66, 10.537], [1.056, 1.83, 8.771], [-2.113, 3.66, 8.771], [1.056, 5.49, 8.771], [5.283, 1.83, 7.0], [2.113, 3.66, 7.0], [2.113, 0.0, 7.0]]}, "structure_after_dft": {"cell_A": [[6.339, 0.0, 0.0], [-3.17, 5.49, 0.0], [0.0, 0.0, 31.216]], "symbols": ["W", "S", "S", "W", "S", "S", "W", "S", "S", "W", "S", "S", "Te", "Te", "Te", "Ti", "Ti", "Ti", "Te", "Te", "Te", "Te", "Te", "Te", "Ti", "Ti", "Ti", "Te", "Te", "Te"], "positions_A": [[5.34, 0.182, 22.601], [5.336, 2.011, 24.164], [5.336, 2.011, 21.034], [3.75, 2.924, 22.602], [3.753, 4.754, 24.165], [3.756, 4.75, 21.042], [8.506, 0.183, 22.602], [8.502, 2.013, 24.164], [8.498, 2.013, 21.041], [6.918, 2.93, 22.601], [6.923, 4.759, 24.164], [6.925, 4.763, 21.038], [-0.001, 0.008, 17.464], [3.181, 1.829, 17.466], [0.003, 3.657, 17.47], [1.062, 1.833, 15.708], [-2.109, 3.664, 15.71], [1.059, 5.49, 15.704], [5.287, 1.832, 13.959], [2.118, 3.661, 13.958], [2.116, 0.001, 13.958], [0.0, 0.0, 10.636], [3.17, 1.83, 10.636], [0.0, 3.66, 10.636], [1.056, 1.83, 8.891], [-2.113, 3.66, 8.891], [1.056, 5.49, 8.891], [5.283, 1.83, 7.127], [2.113, 3.66, 7.127], [2.113, 0.0, 7.127]]}}], "run_times": ["starting structure from the learned potential PET-MAD, 2 runs (30 to 93 atoms): 18 to 28 s each on 16 vCPUs (AMD EPYC).", "r²SCAN+rVV10 relaxation in our DFT code, 2 runs (30 to 93 atoms): 132 to 873 s each on 16 vCPUs (AMD EPYC, Intel Xeon).", "r²SCAN+rVV10 single point in our DFT code (93 atoms): 219 s on 60 vCPUs (Intel Xeon).", "r²SCAN+rVV10 single points on the whole and its two parts in our DFT code, 2 runs (30 to 93 atoms): 64 to 207 s each on 16 vCPUs (Intel Xeon).", "r²SCAN+rVV10 single point in our DFT code (30 atoms): 165 s on 16 vCPUs (AMD EPYC)."]}